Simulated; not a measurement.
{"formula": "Ta2O5", "space_group": "C2", "property": "elastic stiffness", "method": {"name": "r²SCAN, from the stresses under small strains with the atoms relaxed, at 0 K", "program": "dft", "known_error": "In our tests of r²SCAN on semiconductors and insulators without moments, the bulk modulus was typically 6% from the measured one (167 crystals), and the shear modulus 4%, mostly too high (57)."}, "notes": ["The values leave out spin–orbit coupling.", "The remaining notes are on the crystal's structure and ground state.", "The gap in r²SCAN is typically 20 to 30% too narrow, by our tests."], "caution": "Some of these results are doubtful; see the notes after them.", "structure": {"cell": {"a": 6.028, "b": 5.129, "c": 5.768, "beta": 118.21}, "sites": [["Ta", "4c", 0.1906, 0, 0.7938], ["O", "2a", 0, 0.7608, 0], ["O", "4c", 0.0751, 0.3295, 0.8522], ["O", "4c", 0.1751, 0.9763, 0.4597]], "relaxed_in": "r²SCAN", "starting_structure": "a calculated one from the Materials Project"}, "values": {"bulk_modulus_GPa": null, "shear_modulus_GPa": null, "young_modulus_GPa": null, "poisson_ratio": null, "elastically_stable": null, "elastic_constants_GPa": null, "density_g_per_cm3": 9.34}, "measured": ["Measured on Ta2O5 (phase not stated): density 8.2 g/cm³ (printed as specific gravity).", "Measured on Ta2O5 (phase not stated): density 8.2 g/cm³ (given as specific gravity)."], "ground_state": {"method": "r²SCAN", "program": "dft", "energy_above_hull_meV_per_atom": 413, "magnetic_order": "none"}, "notes_on_the_results": {"notes": ["A strain of about 1% moves atoms by up to 1.07 Å, and that cell ends about 117 meV per atom below the relaxed crystal. So the crystal is unstable, or only a small barrier keeps it from a lower structure, and there are no reliable elastic constants. Atoms of the site O1, counting that element's sites in the structure's order, move furthest, one of them roughly along [011], under the strain ε₅ = +1.5%, ε₆ = −1.5% (x along a and y in the plane of a and b).", "A linear fit to the stresses all the same gives, in GPa, C₁₁ = 144, C₁₂ = −174, C₁₃ = 114, C₂₂ = −356, C₂₃ = 117, C₃₃ = 464, C₄₄ = 596, C₅₅ = 57.3, C₆₆ = −730, C₁₅ = 39.5, C₂₅ = −17.6, C₃₅ = 91.5, C₄₆ = −316 (atoms relaxed under strains of about 1%, x along a and y in the plane of a and b). By those the crystal would be mechanically unstable. These numbers may be far off, and don't count as results.", "That fit includes the lower structure's stress, so its numbers aren't this crystal's.", "The remaining notes are on the crystal's structure and ground state.", "The crystal lies 413 meV per atom above another structure of this formula, one built by analogy with a form of Nb₂O₅, in space group C2/c."]}, "run_times": {"this_property": ["r²SCAN relaxation in a fixed cell for the elastic constants, 4 runs (7 atoms, 240 k-points): from 20 s (5 steps) to 24 s (6 steps) on 4 vCPUs (AMD EPYC), summing to 88 s.", "r²SCAN relaxation in a fixed cell for the elastic constants, 4 runs (7 atoms, 240 k-points): from 15 s (7 steps) to 22 s (12 steps) on 16 vCPUs (AMD EPYC), summing to 72 s.", "Together these used 25 vCPU-minutes."]}}